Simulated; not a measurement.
{"formula": "C12H11N3O3", "space_group": "P-1", "property": "refractive index and optical absorption", "method": {"name": "r²SCAN+rVV10 by independent particles, moved to HSE06's gap, without excitons, local fields, phonons or spin–orbit coupling", "program": "dft", "known_error": "In our tests on three crystals of molecules or rare-gas atoms the refractive index was 6 to 9% too high, partly because their relaxed cells are denser than the measured ones."}, "notes": ["Local fields, which are strong in a molecule or a molecular ion, would lower the index most along its bonds, and can halve the birefringence, though they hardly changed a carbonate's.", "The onsets rest on HSE06's gap, which is too narrow in such crystals, and leave out excitons, which lower a real edge and so take back much of that error, or reverse it. In our two tests, that gap lay 0.3 and 0.4 eV above the measured edge of absorption.", "Coordinates of k are in the reciprocal axes of the conventional cell.", "The remaining notes are on the crystal's structure and ground state.", "In a crystal of molecules, the gap in r²SCAN+rVV10 was typically 35 to 45% narrower than by G₀W₀ in our tests."], "values": {"refractive_index_at_long_wavelengths": 1.84, "electronic_permittivity": 3.46, "refractive_index_at_589_nm": 1.97, "refractive_index_at_589_nm_by_polarisation": {"at 41° from c": 1.52, "at 34° from a": 1.96, "at 47° from b": 2.44}, "birefringence_at_long_wavelengths": 0.642, "birefringence_at_589_nm": 0.919, "abbe_number": 5.5, "onset_of_direct_absorption_at_1_per_μm_eV": 2.87, "onset_above_band_gap_eV": 0.03, "onset_of_direct_absorption_at_10_per_μm_eV": 2.89, "direct_absorption_at_589_nm_per_μm": 0, "efficiency_of_an_ideal_solar_cell_0.5_μm_thick_by_direct_absorption_percent": 6.0}, "structure": {"cell": {"a": 8.097, "b": 8.431, "c": 8.766, "alpha": 96.59, "beta": 96.66, "gamma": 108.92}, "sites": [["C", "2i", 0.0113, 0.0312, 0.2817], ["C", "2i", 0.0155, 0.1917, 0.9321], ["C", "2i", 0.055, 0.6747, 0.4297], ["C", "2i", 0.0698, 0.456, 0.6965], ["C", "2i", 0.0943, 0.1018, 0.8379], ["C", "2i", 0.1663, 0.8488, 0.0937], ["C", "2i", 0.1943, 0.0712, 0.3063], ["C", "2i", 0.2456, 0.6998, 0.4585], ["C", "2i", 0.27, 0.9796, 0.213], ["C", "2i", 0.2804, 0.1446, 0.8613], ["C", "2i", 0.3231, 0.591, 0.3646], ["C", "2i", 0.3604, 0.5728, 0.8304], ["H", "2i", 0.0968, 0.2929, 0.0247], ["H", "2i", 0.2073, 0.9057, 0.6487], ["H", "2i", 0.227, 0.7788, 0.0213], ["H", "2i", 0.2752, 0.1713, 0.3997], ["H", "2i", 0.2999, 0.6019, 0.2417], ["H", "2i", 0.2592, 0.4576, 0.3738], ["H", "2i", 0.3184, 0.5474, 0.9415], ["H", "2i", 0.3729, 0.7028, 0.8173], ["H", "2i", 0.4119, 0.0097, 0.2344], ["H", "2i", 0.4647, 0.6325, 0.4071], ["H", "2i", 0.4852, 0.5522, 0.8238], ["O", "2i", 0.0294, 0.5549, 0.784], ["O", "2i", 0.236, 0.4546, 0.7047], ["O", "2i", 0.3426, 0.8132, 0.5646], ["N", "2i", 0.02, 0.2367, 0.4863], ["N", "2i", 0.0727, 0.8828, 0.6276], ["N", "2i", 0.4325, 0.1783, 0.8787]], "relaxed_in": "r²SCAN+rVV10", "starting_structure": "a measured one from the Crystallography Open Database"}, "ground_state": {"method": "r²SCAN+rVV10", "program": "dft", "energy_above_hull_meV_per_atom": 288, "magnetic_order": "none"}, "notes_on_the_results": {"notes": ["Every transition is moved up by 0.67 eV, which makes the least direct gap 2.87 eV, as in HSE06. The band gap in HSE06 is 2.84 eV, and without phonons nothing is absorbed between the two.", "The transition across r²SCAN+rVV10's least direct gap, at the zone-boundary point k = (0.5, −0.5, 0), is allowed: its Kane energy 2|p|²/m is 1.27 eV, as a mean over polarisations.", "Some polarisation reaches 1 per μm at 2.87 eV, and each has done so by 3.93 eV. But they don't all reach it at once until 4.23 eV.", "Up to 10 eV, the mean ε₂, smoothed by 0.1 eV, has 7 peaks, of which the lowest in energy and the most prominent are 4.5 at 3.1 eV, 4.4 at 5.3 eV, 2.2 at 6.8 eV and 3.0 at 8.9 eV.", "The mean indices, the absorption, its onsets and the efficiency are from n and k averaged over the three principal polarisations, whose permittivities are the eigenvalues of the complex tensor. The electronic permittivity is the mean of those eigenvalues in the static limit, and so needn't be the mean index squared.", "Sunlight (AM1.5G) offers 2.8 mA/cm² above the band gap of 2.84 eV, of which a film 500 nm thick on a mirror, with no reflection at its front, absorbs 2.6. With only the radiative loss of a perfect absorber with that gap, a film's efficiency would be 6.0%.", "At photon energies where a polarisation has a negative ε₁ and an ε₂ under 0.05, it reflects light and hardly absorbs it, so its k counts as zero in the absorption, the onsets and the efficiency.", "The remaining notes are on the crystal's structure and ground state.", "Its volume ends 9% smaller and its cell's c ends 6% shorter than in the measured structure from which it began. The calculation leaves out thermal and zero-point expansion."]}, "run_times": {"this_property": ["HSE06 single point with band energies (58 atoms, 18 k-points, bands at 6 k-points): 46 s on 32 vCPUs (Intel Xeon).", "r²SCAN+rVV10 single point with independent-particle optics (58 atoms, 36 k-points, 18-point k-mesh for the optics, 229 bands, k·p interpolation between the k-points): 70 s on 16 vCPUs (Intel Xeon).", "r²SCAN+rVV10 single point with independent-particle optics (58 atoms, 36 k-points, 1 k-point for the optics, 75 empty bands): 42 s on 16 vCPUs (Intel Xeon).", "Together these used 54 vCPU-minutes."]}}